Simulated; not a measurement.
{"step": "SiFN(CH3)2* → SiN(CH3)2* + F*", "face": "NbSi₂(10-12)", "about": "Part of a network of reactions for the thermal atomic layer deposition of NbSi2 on itself. The slab was cut from the crystal at rev-vdW-DF2's lattice (a = 4.810, c = 6.607 Å), and is 7.6 Å thick, with its lowest 52% of atoms held and Si outermost. In rev-vdW-DF2 it had the lowest surface energy, by only 1 to 3%, of 24 endings of 6 low-index faces that aren't polar, each in its smallest cell, at chemical potentials midway between those of the film's equilibria with its two neighbouring solids. In rev-vdW-DF2's tests of this slab with Cl, CO and an adatom, a finer k-mesh than the energies' moved an energy of adsorption by up to 0.006 eV (0.5%), a wider cell (where the site was the same) by 0.01 eV (1.0%), and more held layers by 0.03 eV (2.5%), where the percentages are of those energies' mean size.", "method": "Plane-wave PAW DFT in our DFT code. rev-vdW-DF2 made the structures and vibrations, from starts that learned potentials proposed, and r²SCAN+rVV10, optB88-vdW and RPBE are single points on those structures. optB88-vdW is close kin to rev-vdW-DF2, so their agreement shows little, and RPBE has no dispersion, so it binds large fragments too weakly. A star marks what is adsorbed. Each fragment is alone in its cell on a clean face, where a film that grows is crowded and rough. Energies are electronic, with no zero-point energy unless they say so. The slab is Nb27Si60, with its lowest 45 atoms held, in a cell of 1.53 nm² by 25 Å, with a dipole correction. Its k-mesh is 2×2 shifted for structures and 3×3 shifted for energies, which are extrapolated from a Gaussian smearing of 0.2 eV. Each energy had a search for lower electronic states. rev-vdW-DF2's also tested for a magnet, and the other methods have spin only where it found one. Wavenumbers are with the slab held still, so by the reduced mass the stretch of a bond to one of its atoms is too low, by up to about half where that atom is much the lighter. Reactants and products are each at their lowest found, and apart, from runs that aren't among those timed here. Atoms count as bonded within 1.22 times the sum of their covalent radii plus 0.1 Å, and hollows of different stacking aren't told apart.", "search": "The learned potential PET-MAD began 18 scans and 40 guesses with the bonds half made, and refined the lowest, which it also tried at 24 other places. Another learned potential climbed from 32 copies of the lowest tops. DFT tried 4 of the lowest paths, and a lower one may exist. Moves between sites and conformers are taken to be faster than the step. One calculator jumped between all these structures, which is the likely cause of any warning on its trajectory's energy.", "known_errors": ["Against 15 barriers of small molecules on Ru, Rh, Ir and NiAl, derived from measurements (three are those of functionals that match molecular beams, one of them RPBE), the mean absolute error was 0.41 eV (46% of the mean size) in rev-vdW-DF2, 0.50 (55%) in r²SCAN+rVV10, 0.35 (39%) in optB88-vdW and 0.16 (18%) in RPBE. On average rev-vdW-DF2 put the 7 from the gas 0.56 eV (77%) too low, the 5 splittings on the surface 0.29 eV (31%) too low and the 3 recombinations 0.28 eV (22%) too high. In rev-vdW-DF2, 29 differences between them of over 0.2 eV (0.87 on average) were 58% off, and 86% had the right sign. So rev-vdW-DF2 missed our pass mark (0.2 eV and 25%, with differences under 50% off and 85% right in sign). RPBE met it. Trends between faces are barely tested. No measured case had a halogen, a precursor or a large ligand, or was on Mo or a silicide.", "A random 162 steps were searched again on PET-MAD alone, about three times as hard and from another seed. In rev-vdW-DF2 its top was over 0.1 eV lower (about 14% of a typical barrier) in 24, and that much higher in 11. Only 10 of the lower ones were converged saddles that lead to the products, and those were at most 0.5 eV lower.", "As a test of the program alone, VASP made r²SCAN+rVV10 single points on the same structures for 1099 steps of smaller fragments without spin. Its barriers differed from our DFT code's by a mean 0.004 eV (0.6% of their mean size), and by at most 0.03."], "outcome": "The top is a saddle that was converged on DFT's forces, with a negative curvature along its mode. DFT relaxations from its two sides gave the structures before and after it. Those could stop at 0.05 eV/Å, so either may be a shelf and no true minimum.", "top_above_the_reactants_eV": {"rev-vdW-DF2": 0.93, "r²SCAN+rVV10": 1.07, "optB88-vdW": 0.92, "RPBE": 0.8, "range": "0.27 eV, 29% of their mean size (0.15 eV without RPBE)"}, "reaction_energy_eV": {"rev-vdW-DF2": 0.1, "r²SCAN+rVV10": 0.08, "optB88-vdW": 0.1, "RPBE": -0.2, "range": "0.30 eV, 250% of their mean size (0.02 eV without RPBE)", "signs": "differ, but only by RPBE's"}, "rates": {"about": "By transition-state theory, at kT/h over the highest in free energy of the top and the two sides, with no tunnelling, diffusion or count of equivalent paths. Where two fragments meet, a constant is per site, and is to be multiplied by both coverages. The adsorbate's atoms vibrate harmonically on a rigid slab, with imaginary modes and those under 50 cm⁻¹ raised to that, which understates the entropy of what is loosely bound.", "°C": [200, 300, 400], "forward": {"rev-vdW-DF2_zero_point_change_to_the_top_eV": -0.06, "rev-vdW-DF2_prefactor_over_the_top_at_300_°C_per_s": "6.5e+13", "log10_rate_constant_per_s": {"rev-vdW-DF2": [4.4, 6.1, 7.3], "r²SCAN+rVV10": [3.0, 4.9, 6.3], "optB88-vdW": [4.6, 6.3, 7.4], "RPBE": [5.8, 7.3, 8.3], "range": [2.8, 2.4, 2.0], "range_without_RPBE": [1.6, 1.4, 1.1]}}, "backward": {"rev-vdW-DF2_zero_point_change_to_the_top_eV": -0.02, "rev-vdW-DF2_prefactor_over_the_top_at_300_°C_per_s": "2.2e+12", "log10_rate_constant_per_s": {"rev-vdW-DF2": [3.7, 5.2, 6.3], "r²SCAN+rVV10": [1.9, 3.8, 5.0], "optB88-vdW": [3.8, 5.3, 6.3], "RPBE": [1.8, 3.7, 5.0], "range": [2.0, 1.6, 1.3], "range_without_RPBE": [1.9, 1.5, 1.3]}}}, "in_rev-vdW-DF2": {"apart": {"SiFN(CH3)2*": "N to 1 Si; Si to 2 Nb and 1 Si", "SiN(CH3)2*": "Si to 2 Nb and 2 Si", "F*": "F to 1 Nb and 1 Si"}, "along_the_path": {"before": {"eV_against_the_top_on_the_structures_mesh": -0.69, "parting_Si10–F11_Å": 1.64, "bonded": "N to 1 Si; Si to 2 Nb and 2 Si"}, "top": {"eV_against_the_top_on_the_structures_mesh": 0.0, "parting_Si10–F11_Å": 1.8, "bonded": "Si to 2 Nb and 1 Si; F to 1 Si"}, "after": {"eV_against_the_top_on_the_structures_mesh": -0.84, "parting_Si10–F11_Å": 3.39, "bonded": "Si to 2 Nb and 2 Si; F to 1 Si"}}, "at_the_top": {"bonds_to_the_slab_Å": {"Si10–Nb(s)": [2.61, 2.69], "Si10–Si(s)": [2.65], "F11–Si(s)": [2.12]}, "own_bonds_Å": {"C1–N5": 1.46, "N5–C6": 1.46, "N5–Si10": 1.73, "Si10–F11": 1.8}, "bader_charge_e": -0.46, "bader_charges_e": {"C1": 0.34, "N5": -1.43, "C6": 0.34, "Si10": 1.13, "F11": -0.88}, "work_function_eV": {"clean": 4.98, "with_it": 4.63}, "d_band_centre_of_the_bonded_atoms_when_clean_eV": 0.6, "largest_move_of_a_slab_atom_Å": 0.09, "wavenumbers_cm-1": "107i 53 65 80 102 135 155 176 206 238 322 332 395 479 648 959 1041 1072 1116 1137 1251 1390 1412 1414 1427 1440 1461 2885 2888 2928 2936 2986 2999", "structure_Å": "C1 0.00 0.00 2.70; H2 -0.91 0.06 2.08; H3 0.31 1.03 2.94; H4 -0.26 -0.52 3.64; N5 1.07 -0.69 1.99; C6 2.29 -0.77 2.79; H7 3.07 -1.33 2.25; H8 2.68 0.25 2.99; H9 2.10 -1.27 3.75; Si10 0.78 -1.75 0.65; F11 0.05 -3.16 1.52; Nb(s) -0.78 -1.64 -1.53; Nb(s) 2.28 -2.84 -1.19; Si(s) -0.12 -4.00 -0.41"}}, "run_times": ["a search for a fragment's poses with the learned potential PET-MAD (98 atoms): 849 s on 16 vCPUs (AMD EPYC).", "a search for a step's saddles with the learned potential PET-MAD (98 atoms): 1,099 s on 16 vCPUs (Intel Xeon).", "rev-vdW-DF2 search for a saddle and its ends in our DFT code, with the learned potential PET-MAD choosing the steps, 2 runs (98 atoms): 663 to 1,971 s each on 16 vCPUs (Intel Xeon).", "rev-vdW-DF2 relaxation of a slab in our DFT code (87 atoms): 33 s on 16 vCPUs (AMD EPYC).", "rev-vdW-DF2 single point on a slab in our DFT code, with a search for lower electronic states, 3 runs (87 to 98 atoms): 16 to 263 s each on 16 vCPUs (AMD EPYC).", "r²SCAN+rVV10 single point on a slab in our DFT code, with a search for lower electronic states, 2 runs (87 to 98 atoms): 89 to 284 s each on 16 vCPUs (AMD EPYC, Intel Xeon).", "optB88-vdW single point on a slab in our DFT code, with a search for lower electronic states, 2 runs (87 to 98 atoms): 48 to 107 s each on 16 vCPUs (AMD EPYC, Intel Xeon).", "RPBE single point on a slab in our DFT code, with a search for lower electronic states, 2 runs (87 to 98 atoms): 24 to 58 s each on 16 vCPUs (AMD EPYC).", "searches for saddles and their ends with a learned potential, and not DFT (98 atoms): 10 s on one shared H100.", "rev-vdW-DF2 force constants of an adsorbate by finite differences in our DFT code, 2 runs (98 atoms): 438 to 556 s each on 16 vCPUs (AMD EPYC)."]}